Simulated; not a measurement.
{"formula": "PdCrF6", "space_group": "P-1", "property": "effective masses", "method": {"name": "r²SCAN+U without spin–orbit coupling or phonons, as the bare bands' conductivity masses, averaged over each edge's carriers at 300 K", "program": "The DFT code and BoltzTraP2 26.3.1"}, "notes": ["A carrier's mass is the harmonic mean over directions.", "The distance to the next band is the least at one k-point, among the states within 0.1 eV of the edge.", "The moments are held in their order, which a real crystal may have lost at 300 K. Another order, even of nearly the same energy, can halve or double a heavy mass.", "Values are capped at 50 mₑ. A heavier mass is only rough, and the interpolation's noise can make it far too light.", "These masses can depend strongly on the U, and with the same U two codes differed by a quarter in one of our tests. Real carriers in such a crystal may hop as small polarons, which are left out.", "The remaining notes are on the crystal's structure and ground state.", "r²SCAN+U can choose the wrong magnetic order, or give one to a crystal that really has none."], "caution": "Some of these results are doubtful; see the notes after them.", "structure": {"cell": {"a": 4.885, "b": 4.906, "c": 5.301, "alpha": 63.32, "beta": 89.68, "gamma": 61.19}, "sites": [["Pd", "1a", 0, 0, 0], ["Cr", "1f", 0.5, 0, 0.5], ["F", "2i", 0.1105, 0.1503, 0.253], ["F", "2i", 0.2517, 0.1565, 0.7422], ["F", "2i", 0.4269, 0.4607, 0.2674]], "relaxed_in": "r²SCAN+U (U = 1 eV on Cr)", "starting_structure": "a calculated one, made by putting other elements into a structure from the Materials Project or the Crystallography Open Database and relaxing it with the learned potential PET-OMat"}, "values": {"electron_mass_mₑ": 38, "electron_masses_by_direction_mₑ": {"at 19° from c": 15, "at 19° from a": "over 50", "normal to the ac plane": "over 50"}, "electron_density_of_states_mass_mₑ": 27, "effective_density_of_conduction_states_at_300_K_per_cm3": 3.4e+21, "distance_to_the_next_conduction_band_of_its_spin_eV": 0.33, "hole_mass_mₑ": 4.2, "hole_masses_by_direction_mₑ": {"at 13° from the normal to the ac plane": 2.4, "at 16° from [10−1]": 5.8, "at 16° from [101]": 7.4}, "hole_density_of_states_mass_mₑ": 6.3, "effective_density_of_valence_states_at_300_K_per_cm3": 4e+20, "distance_to_the_next_valence_band_of_its_spin_eV": 0.21}, "ground_state": {"method": "r²SCAN+U", "program": "dft", "energy_above_hull_meV_per_atom": 42, "magnetic_order": "antiferromagnetic"}, "notes_on_the_results": {"notes": ["Electrons: 15.1 mₑ at 19° from c, 79 at 19° from a and 2100 normal to the ac plane, with a harmonic mean of 37.9. Their density-of-states mass, with all bands and valleys, is 26.6 mₑ. At the edge's own wavevector, the next band of its spin lies 0.65 eV higher. Among the states within 0.1 eV of the edge, that vertical distance falls to about 0.33 eV.", "The gap of these bands, 0.79 eV, is well under HSE06's, 2.30, but HSE06 can overstate the gaps of such compounds, so either may be the nearer.", "The magnetic cell is twice as large as the crystal's primitive cell. That folds the bands, so the next band can be the same one, brought from another wavevector.", "The remaining notes are on the crystal's structure and ground state.", "The crystal has moments on Pd, which has no U, and in our tests on such compounds the gap in r²SCAN+U was typically a third of HSE06's."], "on_the_method": {"known_error": "We have no test on magnets or on bands as narrow as its electrons' and holes', whose masses depend strongly on the functional and the U, and whose real carriers often hop as small polarons."}}, "run_times": {"this_property": ["r²SCAN+U single point with band energies, 5 runs (16 atoms, 240 k-points, spin-polarised): from 23 s (bands at 1 k-point) to 41 s (bands at 305 k-points) on 16 vCPUs (AMD EPYC), summing to 2.8 min.", "BoltzTraP2, band interpolation and Boltzmann transport (16 atoms, 10 bands, 406 irreducible k-points): 6 s on 4 vCPUs (Intel Xeon).", "Together these used 45 vCPU-minutes."]}}